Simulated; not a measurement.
{"formula": "Cr(NH3)3Br3", "space_group": "P-1", "property": "refractive index and optical absorption", "method": {"name": "r²SCAN+U+rVV10 by independent particles, moved to HSE06's gap, without excitons, local fields, phonons or spin–orbit coupling", "program": "dft", "known_error": "We have no test on magnets, and in our tests on 54 other crystals with direct gaps over 1.2 eV, it missed the refractive index measured below the gap by 3% on average."}, "notes": ["In a magnet one shift for all transitions is crude, and those within an ion's own shell, which colour many such crystals, are missing.", "The onsets share the error of HSE06's gap. In our tests on 44 magnetic insulators of 3d metals, HSE06 missed the measured gap, mostly an edge of absorption, by 0.7 eV on average, and was usually too wide.", "The remaining notes are on the crystal's structure and ground state.", "In our tests on oxides, the gap in r²SCAN with a U missed measured ones by 0.5 eV on average, and was about as often too wide as too narrow.", "r²SCAN+U+rVV10 can choose the wrong magnetic order, or give one to a crystal that really has none."], "caution": "The crystal's structure or ground state is in some doubt; see the notes after the results.", "values": {"refractive_index_at_long_wavelengths": 1.82, "electronic_permittivity": 3.3, "refractive_index_at_589_nm": 1.86, "refractive_index_at_589_nm_by_polarisation": {"at 30° from a": 1.85, "at 31° from c": 1.87, "at 13° from b": 1.87}, "birefringence_at_long_wavelengths": 0.014, "birefringence_at_589_nm": 0.015, "abbe_number": 22, "onset_of_direct_absorption_at_1_per_μm_eV": 3.6, "onset_above_band_gap_eV": 0.15, "onset_of_direct_absorption_at_10_per_μm_eV": 4.01, "direct_absorption_at_589_nm_per_μm": 0, "efficiency_of_an_ideal_solar_cell_0.5_μm_thick_by_direct_absorption_percent": 0.7}, "structure": {"cell": {"a": 5.852, "b": 6.802, "c": 9.905, "alpha": 85.6, "beta": 86.72, "gamma": 84.47}, "sites": [["Cr", "1a", 0, 0, 0], ["Cr", "1h", 0.5, 0.5, 0.5], ["N", "2i", 0.1979, 1.0068, 0.8172], ["N", "2i", 0.2042, 0.755, 0.079], ["N", "2i", 0.2593, 0.3327, 0.4296], ["H", "2i", 0.1311, 0.9342, 0.7446], ["H", "2i", 0.1361, 0.6242, 0.0709], ["H", "2i", 0.1246, 0.3103, 0.4976], ["H", "2i", 0.2285, 0.765, 0.1798], ["H", "2i", 0.2156, 0.1492, 0.7793], ["H", "2i", 0.1884, 0.3934, 0.3427], ["H", "2i", 0.3611, 0.9419, 0.8293], ["H", "2i", 0.3656, 0.7407, 0.0333], ["H", "2i", 0.3312, 0.1949, 0.409], ["Br", "2i", 0.2652, 0.8156, 0.4221], ["Br", "2i", 0.2585, 0.2227, 0.0915], ["Br", "2i", 0.2868, 0.5053, 0.7285]], "relaxed_in": "r²SCAN+U+rVV10 (U = 1 eV on Cr)", "starting_structure": "a measured one from the Crystallography Open Database"}, "ground_state": {"method": "r²SCAN+U+rVV10", "program": "dft", "energy_above_hull_meV_per_atom": 0, "magnetic_order": "ferromagnetic", "kind_of_order_is_decided_in_this_method": false}, "notes_on_the_results": {"notes": ["Every transition is moved up by 0.97 eV, which makes the least direct gap 3.57 eV, as in HSE06. The band gap in HSE06 is 3.45 eV, and without a phonon or the flip of a spin nothing is absorbed between the two.", "The transition across r²SCAN+U+rVV10's least direct gap, at Γ, is forbidden or nearly so: its Kane energy 2|p|²/m is under 0.01 eV. The first transition at that point whose mean Kane energy is 1 eV or more lies 1.69 eV higher.", "Some polarisation reaches 1 per μm at 3.58 eV, and at 3.86 eV all of them do, a spread of 0.28 eV. The first polarisation lies at 45° from b and the last at 42° from a, 87° apart. In between, the strongest absorption falls back to 0.68 per μm, at 3.71 eV.", "Up to 11 eV, the mean ε₂, smoothed by 0.1 eV, has 7 peaks, of which the lowest in energy and the most prominent are 1.2 at 4.1 eV, 3.8 at 5.6 eV, 2.8 at 7.1 eV and 3.9 at 9.3 eV.", "The remaining notes are on the crystal's structure and ground state.", "The magnetic order is undecided, since the lowest states are too close to rank with confidence.", "The gap depends on the order: in r²SCAN+U+rVV10 and on the same k-points, another state, with opposed spins and no net moment, has a gap that is 0.05 eV wider."]}, "run_times": {"this_property": ["HSE06 single point with band energies (32 atoms, 18 k-points, bands at 7 k-points, spin-polarised): 43 s on 16 vCPUs (AMD EPYC).", "r²SCAN+U+rVV10 single point with independent-particle optics (32 atoms, 120 k-points, 60-point k-mesh for the optics, 160 bands, k·p interpolation between the k-points, spin-polarised): 1.8 min on 16 vCPUs (AMD EPYC).", "r²SCAN+U+rVV10 single point with independent-particle optics (32 atoms, 120 k-points, 1 k-point for the optics, 58 empty bands, spin-polarised): 96 s on 16 vCPUs (AMD EPYC).", "Together these used 66 vCPU-minutes."]}}